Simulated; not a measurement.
{"formula": "C10H16CdN6NiO2", "space_group": "C2/c", "property": "effective masses", "method": {"name": "r²SCAN+rVV10 without spin–orbit coupling or phonons, as the bare bands' conductivity masses, averaged over each edge's carriers at 300 K", "program": "The DFT code and BoltzTraP2 26.3.1"}, "notes": ["A carrier's mass is the harmonic mean over directions.", "The distance to the next band is the least at one k-point, among the states within 0.1 eV of the edge.", "A density-of-states mass gives the effective density of states at 300 K, and can lie under the conductivity mass where a band isn't parabolic.", "Values are capped at 50 mₑ. A heavier mass is only rough, and the interpolation's noise can make it far too light.", "The remaining notes are on the crystal's structure and ground state.", "The gap in r²SCAN+rVV10 is typically 20 to 30% too narrow, by our tests."], "caution": "Some of these results are doubtful; see the notes after them.", "values": {"electron_mass_mₑ": 13, "electron_masses_by_direction_mₑ": {"at 3° from [101]": 5.3, "at 12° from [10−1]": 29, "along b": "over 50"}, "electron_density_of_states_mass_mₑ": 11, "effective_density_of_conduction_states_at_300_K_per_cm3": 9e+20, "conduction_bottom_at": "Γ", "distance_to_the_next_conduction_band_eV": 0.0, "hole_mass_mₑ": "over 50", "hole_masses_by_direction_mₑ": {"at 6° from the normal to the bc plane": "over 50", "along b": "over 50", "at 6° from c": "over 50"}, "hole_density_of_states_mass_mₑ": 20, "effective_density_of_valence_states_at_300_K_per_cm3": 2.3e+21, "valence_top_at": "Γ", "distance_to_the_next_valence_band_eV": 0.0}, "structure": {"cell": {"a": 10.858, "b": 10.297, "c": 13.978, "beta": 109.09}, "sites": [["Cd", "4e", 0, 0.1149, 0.25], ["Ni", "4c", 0.25, 0.25, 0], ["C", "8f", 0.0171, 0.4704, 0.5522], ["C", "8f", 0.1373, 0.299, 0.6511], ["C", "8f", 0.1611, 0.1805, 0.0788], ["C", "8f", 0.1791, 0.1282, 0.9024], ["C", "8f", 0.233, 0.1944, 0.6482], ["O", "8f", 0.0969, 0.3619, 0.5549], ["N", "8f", 0.1073, 0.1363, 0.1305], ["N", "8f", 0.1343, 0.0519, 0.8394], ["N", "8f", 0.1528, 0.2464, 0.3698], ["H", "8f", 0.073, 0.4409, 0.9332], ["H", "8f", 0.0688, 0.458, 0.1099], ["H", "8f", 0.0532, 0.256, 0.6663], ["H", "8f", 0.1054, 0.3122, 0.3993], ["H", "8f", 0.186, 0.1789, 0.4256], ["H", "8f", 0.1833, 0.3705, 0.7103], ["H", "8f", 0.1843, 0.1238, 0.5891], ["H", "8f", 0.2365, 0.357, 0.2796]], "relaxed_in": "r²SCAN+rVV10", "starting_structure": "a measured one from the Crystallography Open Database"}, "ground_state": {"method": "r²SCAN+rVV10", "program": "dft", "energy_above_hull_meV_per_atom": 220, "magnetic_order": "none"}, "notes_on_the_results": {"notes": ["Electrons, whose edge lies at Γ: 5.35 mₑ at 3° from [101], 29.0 at 12° from [10−1] and 75 along b, with a harmonic mean of 12.8. Their density-of-states mass, with all bands and valleys, is 10.9 mₑ. At the edge's own wavevector, the next band lies 0.09 eV higher. Among the states within 0.1 eV of the edge, that vertical distance falls to zero.", "Holes, whose edge lies at Γ: 100 mₑ at 6° from the normal to the bc plane, 170 along b and 290 at 6° from c, with a harmonic mean of 160. Their density-of-states mass, with all bands and valleys, is 20.5 mₑ. At the edge's own wavevector, the next band lies 0.03 eV lower. Among the states within 0.1 eV of the edge, that vertical distance falls to zero."], "on_the_method": {"known_error": "We have no test on bands as narrow as its electrons' and holes', whose masses depend strongly on the functional, and whose real carriers often hop as small polarons."}}, "run_times": {"this_property": ["r²SCAN+rVV10 single point with band energies, 6 runs (72 atoms, 18 k-points): from 10 s (bands at 1 k-point) to 87 s (bands at 153 k-points) on 16 vCPUs (AMD EPYC), summing to 5.1 min.", "BoltzTraP2, band interpolation and Boltzmann transport (72 atoms, 10 bands, 217 irreducible k-points): 3 s on 4 vCPUs (Intel Xeon).", "Together these used 82 vCPU-minutes."]}}